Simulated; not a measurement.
{"formula": "Au2HfAl", "space_group": "Fm-3m", "property": "relaxed structure and ground state", "method": {"name": "BEEF-vdW", "program": "VASP 6.6.1", "in_general": "The crystal is relaxed with density functional theory in VASP, a plane-wave PAW code, using BEEF-vdW, a nonlocal van der Waals functional that was trained on molecules, solids and surfaces, with spin. DFT starts from a learned potential's guess (PET-MAD or PET-OMat) where that lies near the starting structure, and from the starting structure too where the guess goes far. A few collinear magnetic orders are tried wherever a moment survives, and the relaxation keeps the starting symmetry unless such an order lowers it. All this is at 0 K, for perfectly ordered crystals, without zero-point energy, spin–orbit coupling or a Hubbard U. VASP gives the energies, forces and stresses, and our own optimiser moves the atoms and the cell, with the stress corrected for the finite cutoff."}, "values": {"volume_Å3_per_atom": 18.34, "density_g_per_cm3": 13.57, "formation_energy_eV_per_atom": -0.428, "band_gap_eV": 0.0, "magnetic_order": "none"}, "structure": {"cell": {"a": 6.645}, "sites": [["Au", "8c", 0.25, 0.25, 0.25], ["Hf", "4a", 0, 0, 0], ["Al", "4b", 0.5, 0.5, 0.5]], "relaxed_in": "BEEF-vdW", "starting_structure": "a calculated one from the Materials Project", "before_relaxation": {"space_group": "Fm-3m", "cell": {"a": 6.624}, "sites": [["Au", "8c", 0.25, 0.25, 0.25], ["Hf", "4a", 0, 0, 0], ["Al", "4b", 0.5, 0.5, 0.5]]}}, "notes_on_the_results": {"notes": ["Relaxed Au₂HfAl: space group Fm-3m, 4 atoms in the primitive cell, 18.34 Å³ per atom, 13.57 g/cm³", "Neighbours: Au has 4 Hf at 2.88 Å, 4 Al at 2.88 Å and 6 Au at 3.32 Å. Hf has 8 Au at 2.88 Å and 6 Al at 3.32 Å. Al has 8 Au at 2.88 Å and 6 Hf at 3.32 Å.", "Formation energy: −0.428 eV per atom, from fcc Au (space group Fm-3m), hcp Hf (space group P6_3/mmc) and fcc Al (space group Fm-3m).", "Magnetism: no moments. No lower state came from starting with parallel spins.", "Band gap (BEEF-vdW): none, so it is a metal. The density of states at the Fermi level, averaged over about 0.1 eV, is 0.33 per eV per atom."]}, "run_times": {"this_calculation": ["VASP, BEEF-vdW single point, 3 runs (4 atoms, light settings): from 22 s (7×7×7 k-mesh) to 61 s (7×7×7 k-mesh, spin-polarised) on 16 vCPUs (AMD EPYC), summing to 1.8 min.", "The learned potential PET-OMat, finite-difference Hessian to precondition DFT's relaxation, 2 runs (4 atoms): 11 to 15 s each on 4 vCPUs (AMD EPYC).", "VASP, BEEF-vdW relaxation, 2 runs (4 atoms, 3 steps): 69 s (7×7×7 k-mesh) and 2.4 min (12×12×12 k-mesh) on 16 vCPUs (AMD EPYC).", "VASP, BEEF-vdW single point with band energies (4 atoms, 9×9×9 k-mesh, bands at 68 k-points): 47 s on 16 vCPUs (AMD EPYC).", "Together these used 1.7 vCPU-hours."]}}